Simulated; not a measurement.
{"formula": "TlRhNpSe3", "space_group": "Cmcm", "property": "Bader charges", "method": {"name": "r²SCAN+rVV10, with Bader's analysis of the density", "program": "our DFT code", "known_error": "In our tests on over 100 crystals, our DFT code's and VASP's mean charges of an element differed by 0.01 e in the median, and by about 0.3 e at most, in perchlorates, where our DFT code's match a calculation with all the electrons."}, "notes": ["Sites are numbered by element in the order of the structure's list, and are given only where an element's atoms differ by 0.05 e or more.", "A Bader charge is not an oxidation state: in a salt it's usually smaller, and in an alloy it also counts how the atoms share the space.", "Our own script averages the atoms' charges, and gives any maximum of the density on a bond between two like atoms of a non-metal or metalloid to those atoms.", "Electrons between the atoms, as in an electride, count as an atom's unless the density has a maximum there.", "The values leave out spin–orbit coupling.", "The remaining notes are on the crystal's structure and ground state.", "A partly filled 5f shell has several states in r²SCAN, and a calculation can end in one that is up to 0.1 eV per atom above the lowest, with another gap and another ranking of the magnetic orders.", "The ground state's moments on neptunium are the spins alone, without the orbital moments that spin–orbit coupling brings. The real moments on neptunium, and their order, may be quite different, or they may vanish.", "r²SCAN puts the filled 5f levels of neptunium too high and the empty ones too low, which can close a gap.", "r²SCAN+rVV10 can give a metal moments that are too large, or that the real one lacks, and can choose the wrong order."], "structure": {"cell": {"a": 3.912, "b": 13.996, "c": 10.941}, "sites": [["Tl", "4c", 0, 0.2513, 0.25], ["Rh", "4c", 0, 0.5623, 0.25], ["Np", "4a", 0, 0, 0], ["Se", "4c", 0, 0.9557, 0.25], ["Se", "8f", 0, 0.3592, 0.5448]], "relaxed_in": "r²SCAN+rVV10", "starting_structure": "a calculated one from the Alexandria database"}, "values": {"mean_charges_e": {"Tl": 0.54, "Rh": -0.04, "Np": 1.76, "Se": -0.75}, "charges_of_unlike_sites_e": {"Se1": -0.62, "Se2": -0.82}, "mean_basin_volumes_Å3": {"Tl": 28.7, "Rh": 18.9, "Np": 19.7, "Se": 27.5}}, "ground_state": {"method": "r²SCAN+rVV10", "program": "our DFT code", "energy_above_hull_meV_per_atom": 125, "magnetic_order": "antiferromagnetic"}, "run_times": {"this_property": ["Our DFT code, r²SCAN+rVV10 single point with Bader charges (12 atoms, 405 k-points, spin-polarised): 3.9 min on 16 vCPUs (Intel Xeon)."]}}